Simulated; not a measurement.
{"material": "amorphous Si₁₂Te₈₀Se₈", "nominal_atomic_percent": {"Se": 8.0, "Si": 12.0, "Te": 80.0}, "how_its_cells_were_made": "A learned potential (a NEP) cooled 6 melts of about 100 atoms (starting temperature 1200 K) at 0.7 K/ps, under 0.3 GPa, and another, PET-MAD, annealed them. VASP, in r²SCAN+rVV10 without spin, then relaxed each glass's atoms and volume at 0 K. The melts were cooled under a load, which was chosen to bring six trial glasses near their measured densities. So fast a quench leaves more disorder than a real glass has, and the composition may really crystallise or unmix.", "cell": "Number 2 of 6. One cell's values scatter about the glass's.", "atoms_in_the_cell": {"Se": 8, "Si": 12, "Te": 80}, "structure": {"method": "A learned potential's quench, last relaxed in r²SCAN+rVV10 by our DFT code.", "cubic_cell_side_angstrom": 15.245, "positions_angstrom": {"Se": [[6.23, 8.16, 4.92], [4.56, 3.5, 14.25], [4.99, 6.74, 0.22], [5.52, 10.07, 15.13], [4.59, 11.62, 3.35], [1.16, 7.26, 8.83], [1.67, 5.13, 5.74], [6.69, 13.22, 0.8]], "Si": [[14.96, 6.58, 10.51], [4.79, 11.92, 1.06], [6.05, 1.88, 2.76], [9.41, 10.55, 6.25], [8.74, 13.79, 11.79], [5.08, 5.61, 13.44], [7.22, 11.51, 14.6], [2.64, 10.45, 3.87], [4.13, 4.72, 0.9], [10.96, 11.42, 13.64], [0.25, 6.43, 6.88], [7.32, 6.66, 6.19]], "Te": [[0.67, 2.45, 0.93], [7.18, 1.14, 4.94], [5.39, 8.66, 11.34], [14.47, 0.51, 5.68], [10.46, 13.89, 13.63], [5.99, 14.28, 8.8], [1.88, 1.67, 13.7], [13.07, 11.11, 6.91], [4.62, 2.84, 10.56], [7.09, 11.88, 12.09], [14.64, 10.53, 9.14], [0.57, 11.51, 2.92], [11.15, 2.22, 7.36], [2.84, 3.73, 8.63], [8.98, 0.82, 8.38], [13.58, 12.46, 10.84], [2.04, 11.03, 13.42], [12.64, 6.22, 9.6], [14.81, 8.49, 5.44], [3.44, 6.64, 11.8], [12.34, 7.31, 5.0], [1.63, 5.04, 1.29], [2.63, 12.25, 10.91], [11.52, 3.96, 2.09], [13.21, 1.01, 11.88], [7.13, 13.11, 6.24], [10.0, 12.99, 5.84], [4.86, 4.05, 3.22], [10.64, 3.56, 13.32], [9.13, 5.41, 4.9], [0.73, 14.73, 8.27], [0.49, 4.6, 11.96], [11.8, 9.67, 3.54], [13.93, 7.68, 0.86], [2.73, 8.02, 3.07], [11.59, 6.27, 0.46], [7.61, 1.88, 0.78], [9.38, 10.39, 0.12], [3.71, 7.0, 5.57], [7.29, 5.56, 12.24], [11.11, 9.28, 7.65], [2.25, 0.82, 3.87], [9.07, 9.45, 3.99], [7.34, 3.68, 8.81], [7.73, 6.34, 2.59], [10.79, 7.77, 12.72], [7.33, 10.57, 7.65], [14.05, 3.67, 3.37], [8.32, 7.56, 8.31], [14.72, 8.59, 12.04], [13.29, 14.42, 8.91], [5.64, 4.81, 6.84], [0.54, 2.75, 9.78], [13.27, 11.18, 14.62], [12.66, 2.04, 14.44], [10.67, 2.54, 10.84], [9.78, 4.87, 7.97], [9.81, 13.52, 9.49], [4.25, 0.31, 1.95], [0.2, 14.87, 13.06], [3.97, 10.18, 9.59], [3.65, 0.85, 6.19], [10.85, 10.2, 11.41], [9.88, 1.33, 4.14], [1.15, 9.63, 0.84], [5.27, 15.13, 13.12], [2.29, 10.45, 6.36], [3.87, 0.04, 10.73], [4.01, 13.37, 7.05], [8.67, 4.58, 0.75], [13.49, 13.64, 0.6], [13.46, 4.96, 7.26], [0.69, 7.04, 14.17], [9.76, 15.05, 1.84], [7.62, 0.83, 12.05], [13.18, 0.94, 3.21], [8.26, 7.78, 13.81], [0.69, 13.12, 5.88], [11.82, 13.25, 2.83], [2.85, 13.05, 15.1]]}}, "density": {"method": "The volume that VASP's r²SCAN+rVV10 gave after the learned potential's quench.", "known_error": "It was about 4% under the measured density in 32 chalcogenide glasses and films.", "g_per_cm3": 5.24}, "thermal_conductivity": {"method": "Calculated by the harmonic theory of Allen and Feldman, in r²SCAN+rVV10 without spin, by our plane-wave PAW DFT code. That relaxed the cell's atoms again at its volume, to 0.003 eV/Å, and found its force constants by perturbation theory, at 300 eV and Γ. They were interpolated to 4×4×4 wavevectors. The long-ranged forces of the Born charges are left out in this cell, where the filled and empty levels at that k-point, which may be a defect's, lie within 0.5 eV, and the levels there are smeared by 0.05 eV. A mode's diffusivity sums its couplings to the others by the heat flux, and we gave that sum's delta function a Gaussian's standard deviation of 0.28 meV, which is four spacings of the lower half of the modes. The modes have Bose–Einstein statistics, and the structure is frozen at every temperature. Anharmonicity, the long free paths of sound waves, any electrons' heat and a film's interfaces are left out.", "known_error": "It usually reads low, and it failed its check on changes. For about 35 chalcogenide glasses and films at room temperature, it gave a median of about 0.75 of the measured value, and 0.6 to 1.15 for eight in ten. Most bulk selenides read about 0.7, as did Ge₂Sb₂Te₅, the best-measured film, while one laboratory's films and two Te-rich glasses mostly read high. It followed the changes among bulk Ge–Ga–Se glasses, but among like tellurides it did worse than assuming none. Other temperatures are unchecked, and many such glasses soften or crystallise below 600 K.", "at_300_k_w_per_m_k": 0.13, "along_x_y_and_z_at_300_k_w_per_m_k": [0.135, 0.131, 0.123], "by_temperature_w_per_m_k": {"100 K": 0.123, "150 K": 0.127, "200 K": 0.128, "250 K": 0.129, "300 K": 0.13, "400 K": 0.13, "500 K": 0.13, "600 K": 0.13}}, "run_times": ["r²SCAN+rVV10 relaxation, perturbation theory and Allen–Feldman sums in our DFT code (100 atoms): 2,865 s on 16 vCPUs (AMD EPYC)."]}